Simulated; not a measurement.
{"formula": "MnHfSb2O8", "space_group": "Cmmm", "property": "electric field gradients and quadrupole couplings", "method": {"name": "r²SCAN+U (U = 1.7 eV on Mn)", "program": "dft", "known_error": "In our tests on 74 crystals, none a known magnet or with a U, 83 quadrupole couplings lay typically 10% from the measured ones, but small ones can be far off, and in four salts with nearly degenerate d orbitals Fe's Mössbauer splittings were mostly 1.6 to 3 times too large."}, "notes": ["The gradients are for atoms at rest. Vzz is the tensor's principal value of largest size. A coupling is the size of eQVzz/h, for the isotope's tabulated quadrupole moment Q (Stone, IAEA, INDC(NDS)-0833, 2021). A site's number counts its element's sites in the structure's order.", "Spin–orbit coupling is left out, which can move the gradients at and beside Hf and Sb. In our tests it moved some heavy elements' by next to nothing, and Bi's in Bi₂Se₃ by over half.", "The gradients are those of the magnetic state, whose order, uneven filling of the orbitals or slight distortion can give a site a gradient or an asymmetry that the structure's symmetry forbids. Where it makes a site's atoms differ, the largest is given. An NQR line leaves out the hyperfine field of that order, which would split it.", "The remaining notes are on the crystal's structure and ground state.", "In our tests on oxides of divalent Mn or Ni, the gap in r²SCAN with a U was mostly too narrow, by up to 1.8 eV.", "r²SCAN+U can choose the wrong magnetic order, or give one to a crystal that really has none."], "caution": "Some of these results are doubtful; see the notes after them.", "values": {"sites": {"Mn": {"Vzz_1e21_V_per_m2": -0.66, "asymmetry": 0.13, "isotope": "55Mn", "quadrupole_coupling_size_MHz": 5.27, "highest_NQR_line_MHz": 1.58}, "Hf": {"Vzz_1e21_V_per_m2": 22.5, "asymmetry": 0.11, "isotope": "177Hf", "quadrupole_coupling_size_MHz": 1831, "highest_NQR_line_MHz": 392}, "Sb": {"Vzz_1e21_V_per_m2": 12.1, "asymmetry": 0.93, "Vzz_axis": "along b", "isotope": "121Sb", "quadrupole_coupling_size_MHz": 159, "highest_NQR_line_MHz": 42.6}, "O1": {"Vzz_1e21_V_per_m2": -11.6, "asymmetry": 0.79, "isotope": "17O", "quadrupole_coupling_size_MHz": 7.18, "highest_NQR_line_MHz": 1.97}, "O2": {"Vzz_1e21_V_per_m2": -10.8, "asymmetry": 0.56, "isotope": "17O", "quadrupole_coupling_size_MHz": 6.66, "highest_NQR_line_MHz": 1.89}, "O3": {"Vzz_1e21_V_per_m2": 9.74, "asymmetry": 0.18, "isotope": "17O", "quadrupole_coupling_size_MHz": 6.03, "highest_NQR_line_MHz": 1.8}}}, "structure": {"cell": {"a": 6.668, "b": 6.902, "c": 6.286}, "sites": [["Mn", "2a", 0, 0, 0], ["Hf", "2d", 0, 0, 0.5], ["Sb", "4l", 0, 0.5, 0.2463], ["O", "4i", 0, 0.3145, 0], ["O", "4j", 0, 0.3108, 0.5], ["O", "8o", 0.2084, 0, 0.261]], "relaxed_in": "r²SCAN+U (U = 1.7 eV on Mn)", "starting_structure": "a calculated one from the Alexandria database"}, "ground_state": {"method": "r²SCAN+U", "program": "dft", "energy_above_hull_meV_per_atom": 29, "magnetic_order": "antiferromagnetic"}, "notes_on_the_results": {"notes": ["By Löwdin's projections, Sb's p orbital along the axis of Vzz holds 0.56 electrons, and the two across it 0.59 each on average. These counts move charge from anions to cations, so they compare only between sites with like neighbours, and to about 0.03 electron. In our tests an imbalance of under 0.2 electron followed the gradient poorly.", "Where the asymmetry is near 1, Vzz's sign and axis say little."]}, "run_times": {"this_property": ["r²SCAN+U single point with electric field gradients (24 atoms, 128 k-points, spin-polarised): 19 s on 16 vCPUs (AMD EPYC).", "r²SCAN+U single point (24 atoms, 128 k-points, spin-polarised): 30 s on 16 vCPUs (AMD EPYC).", "Together these used 13 vCPU-minutes."]}}